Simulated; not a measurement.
{"formula": "Sr2CoTiO6", "space_group": "P4/mmm", "property": "magnetic ground state among collinear orders", "method": {"name": "r²SCAN+U (U = 2.3 eV on Co and 1.4 eV on Ti)", "program": "dft", "known_error": "On oxides and halides with a U in our tests, it told rightly whether a magnet has a net moment or is an antiferromagnet in 158 of 184, missed measured ordered moments by 0.3 μB on average, and gave an order to 10 of 11 that really have none. Its competing phases and elements may have used any of our builds. Put on one zero, their energies agreed within 0.13 meV per atom in nine of ten, but about one magnetic run in fifty ended in another state."}, "notes": ["The moments are spins alone, and a site's is that within a sphere whose radius is about 0.4 of its atom's shortest bond.", "A label such as O3 counts that element's sites, in the structure's order.", "The polarisation is averaged over about 0.1 eV."], "caution": "Some of these results are doubtful; see the notes after them.", "values": {"magnetic_order": "ferromagnetic", "kind_of_order_is_decided_in_this_method": true, "net_moment_μB_per_formula_unit": 3.0, "magnetisation_T": 0.3, "site_moments_μB": {"Co": 2.52, "O3": 0.11}, "spin_polarisation_at_fermi_level_percent": 100, "whole_band_gap_of_the_insulating_spin_eV": 0.58, "list_of_orders": [{"order": "parallel spins", "energy_meV_per_magnetic_atom": 0}, {"order": "spins opposed in none of the Co–Co pairs at 3.91 Å and half at 7.61 Å", "energy_meV_per_magnetic_atom": 13.2}, {"order": "spins opposed in none of the Co–Co pairs at 3.91 Å and all at 7.61 Å", "energy_meV_per_magnetic_atom": 23}, {"order": "spins opposed in half of the Co–Co pairs at 3.91 Å and none at 7.61 Å", "energy_meV_per_magnetic_atom": 86}, {"order": "spins opposed in all of the Co–Co pairs at 3.91 Å and none at 7.61 Å", "energy_meV_per_magnetic_atom": 206}]}, "structure": {"cell": {"a": 3.906, "c": 7.613}, "sites": [["Sr", "2g", 0, 0, 0.2383], ["Co", "1c", 0.5, 0.5, 0], ["Ti", "1d", 0.5, 0.5, 0.5], ["O", "2e", 0, 0.5, 0.5], ["O", "2f", 0, 0.5, 0], ["O", "2h", 0.5, 0.5, 0.2437]], "relaxed_in": "r²SCAN+U (U = 2.3 eV on Co and 1.4 eV on Ti)", "starting_structure": "a guess, made by putting other elements into a known structure and scaling its cell"}, "ground_state": {"method": "r²SCAN+U", "program": "dft", "energy_above_hull_meV_per_atom": 48}, "notes_on_the_results": {"notes": ["By their coarse meshes of k-points, the list's energies can be several meV off.", "The pairs that O bridges at over 140° are Co–O–Co at 3.91 Å (180°).", "This is the lowest state found from eight collinear starts. The list's distances and energies, per Co, are from rougher runs with fewer k-points, on the structure relaxed from parallel spins. With the two compared states relaxed and with the full k-points, the best other state of short period (spins opposed in none of the pairs at 3.91 Å and all at 7.61 Å) lies 22 meV per Co higher. An order that turns over less often, as with two layers up and two down, or unevenly, as with one spin in four, lies closer to parallel spins, at +10.8 meV per Co with the full k-points, but isn't counted as the best other state. The list leaves out further states, from +110 up.", "The Co ions lie on a symmetry axis and, by a rough count from the net moment, may have their d level partly filled, and no run started from a Jahn–Teller distortion that alternates from ion to ion. So r²SCAN+U could have missed a gap that needs such a distortion, or an order of the orbitals or charges.", "The electrons with a U may settle in several states, and this is the lowest that a search found in this cell.", "It is a half-metal, with its gap in the minority spin.", "The crystal comes out as a metal with its U, which suits insulators: a U favours moments, and an order of charges or orbitals that would open a gap can be missed."]}}